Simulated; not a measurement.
{"formula": "Na2BaSrBr6", "space_group": "R3", "property": "effective masses", "method": {"name": "r²SCAN+rVV10 without spin–orbit coupling or phonons, as the bare bands' conductivity masses, averaged over each edge's carriers at 300 K", "program": "The DFT code and BoltzTraP2 26.3.1", "known_error": "We have no test on bands as narrow as its holes', whose masses depend strongly on the functional, and whose real carriers often hop as small polarons, while in our tests the electrons' masses of 12 semiconductors were 8% off HSE06's."}, "notes": ["A carrier's mass is the harmonic mean over directions.", "The distance to the next band is the least at one k-point, among the states within 0.1 eV of the edge.", "The remaining notes are on the crystal's structure and ground state.", "The gap of a halide in r²SCAN+rVV10 is typically 25 to 35% too narrow, by our tests."], "structure": {"cell": {"a": 7.639, "c": 20.05}, "sites": [["Na", "3a", 0, 0, 0], ["Na", "3a", 0, 0, 0.4947], ["Ba", "3a", 0, 0, 0.2057], ["Sr", "3a", 0, 0, 0.6969], ["Br", "9b", 0.022, 0.3176, 0.0916], ["Br", "9b", 0.0163, 0.6174, 0.259]], "relaxed_in": "r²SCAN+rVV10", "starting_structure": "a calculated one from the Alexandria database"}, "values": {"electron_mass_mₑ": 0.37, "electron_density_of_states_mass_mₑ": 0.36, "effective_density_of_conduction_states_at_300_K_per_cm3": 5.5e+18, "conduction_bottom_at": "Γ", "distance_to_the_next_conduction_band_eV": 1.03, "hole_mass_mₑ": 5.0, "hole_masses_by_direction_mₑ": {"in the ab plane": 9.7, "along c": 2.6}, "hole_density_of_states_mass_mₑ": 4.6, "effective_density_of_valence_states_at_300_K_per_cm3": 2.5e+20, "valence_top_at": "Γ", "distance_to_the_next_valence_band_eV": 0.01}, "ground_state": {"method": "r²SCAN+rVV10", "program": "dft", "energy_above_hull_meV_per_atom": 64, "magnetic_order": "none"}, "run_times": {"this_property": ["r²SCAN+rVV10 single point with band energies (10 atoms, 3×3×3 k-mesh, bands at 35 k-points): 14 s on 4 vCPUs (Intel Xeon).", "r²SCAN+rVV10 single point with band energies, 4 runs (10 atoms, 3×3×3 k-mesh): from 10 s (bands at 58 k-points) to 19 s (bands at 320 k-points) on 16 vCPUs, summing to 53 s.", "BoltzTraP2, band interpolation and Boltzmann transport (10 atoms, 8 bands, 262 irreducible k-points): 4 s on 4 vCPUs (AMD EPYC).", "Together these used 15 vCPU-minutes."]}}